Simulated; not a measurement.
{"formula": "C4H5LiO6", "space_group": "P2_1", "property": "band gap", "method": {"name": "HSE06, without phonons or spin–orbit coupling, but for the values that name the coupling", "program": "dft"}, "notes": ["Coordinates of k are in the reciprocal axes of the conventional cell."], "values": {"band_gap_eV": 6.32, "gap_type": "indirect", "valence_top_at": "zone-boundary point k = (0, 0, 0.5)", "conduction_bottom_at": "zone-boundary point k = (0, 0.5, 0)", "least_direct_gap_eV": 6.38, "least_direct_gap_at": "zone-boundary point k = (0.5, 0, 0)", "band_gap_with_spin_orbit_eV": 6.32}, "structure": {"cell": {"a": 5.027, "b": 8.22, "c": 7.407, "beta": 107.7}, "sites": [["Li", "2a", 0.0507, 0, 0.1601], ["H", "2a", 0.0974, 0.2969, 0.1384], ["H", "2a", 0.1414, 0.1765, 0.8701], ["H", "2a", 0.339, 0.7375, 0.6961], ["H", "2a", 0.3904, 0.3762, 0.6383], ["H", "2a", 0.4231, 0.031, 0.7412], ["C", "2a", 0.0151, 0.3651, 0.4764], ["C", "2a", 0.1737, 0.8143, 0.7177], ["C", "2a", 0.3021, 0.9704, 0.8224], ["C", "2a", 0.4992, 0.9221, 0.0161], ["O", "2a", 0.037, 0.7264, 0.8263], ["O", "2a", 0.0756, 0.065, 0.8373], ["O", "2a", 0.0852, 0.9346, 0.414], ["O", "2a", 0.2705, 0.3585, 0.9807], ["O", "2a", 0.2801, 0.3319, 0.5095], ["O", "2a", 0.4227, 0.9458, 0.1601]], "relaxed_in": "r²SCAN+rVV10", "starting_structure": "a measured one from the Crystallography Open Database"}, "ground_state": {"method": "r²SCAN+rVV10", "program": "dft", "energy_above_hull_meV_per_atom": 132, "band_gap_eV": 5.01, "magnetic_order": "none"}, "notes_on_the_results": {"notes": ["Spin–orbit coupling doesn't change the gap in r²SCAN on this structure, and so is taken not to change HSE06's."], "on_the_method": {"known_error": "In our tests on 19 crystals other than halides to which it gave over 6 eV, HSE06 missed the measured gap, mostly an edge of absorption, by 0.65 eV on average, and was usually too narrow."}}, "run_times": {"this_property": ["HSE06 single point with band energies (32 atoms, 24 k-points, bands at 5 k-points): 21 s on 16 vCPUs (AMD EPYC).", "r²SCAN single point (32 atoms, 36 k-points): 16 s on 4 vCPUs (AMD EPYC).", "r²SCAN single point (32 atoms, 144 k-points): 15 s on 16 vCPUs (AMD EPYC).", "r²SCAN single point with band energies, 2 runs (32 atoms, 36 k-points): 9 s (bands at 24 k-points) and 17 s (bands at 88 k-points) on 16 vCPUs (AMD EPYC).", "r²SCAN+SOC single point with band energies (32 atoms, 36 k-points, with a search for the band edges over many further k-points): 59 s on 16 vCPUs (AMD EPYC).", "Together these used 33 vCPU-minutes.", "Of these, the runs added for a study of the band edges with spin–orbit coupling (methods run: r²SCAN, r²SCAN+SOC) used 28 vCPU-minutes.", "A calculation may also rest on runs that weren't added for it."]}}